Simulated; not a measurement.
{"formula": "Ba7Fe6S14", "space_group": "C2/c", "property": "effective masses", "method": {"name": "r²SCAN+rVV10 without spin–orbit coupling or phonons, as the bare bands' conductivity masses, averaged over each edge's carriers at 300 K", "program": "The DFT code and BoltzTraP2 26.3.1", "known_error": "We have no test on magnets or on bands as narrow as its electrons' and holes', whose masses depend strongly on the functional, and whose real carriers often hop as small polarons."}, "notes": ["A carrier's mass is the harmonic mean over directions.", "The distance to the next band is the least at one k-point, among the states within 0.1 eV of the edge.", "The masses are averaged over magnetic domains.", "The moments are held in their order, which a real crystal may have lost at 300 K. Another order, even of nearly the same energy, can halve or double a heavy mass.", "Values are capped at 50 mₑ. A heavier mass is only rough, and the interpolation's noise can make it far too light.", "The remaining notes are on the crystal's structure and ground state.", "Without a U, the gap in r²SCAN+rVV10 of a compound with moments on an open d shell can be several times too narrow.", "r²SCAN+rVV10 can choose the wrong magnetic order, or give one to a crystal that really has none."], "caution": "Some of these results are doubtful; see the notes after them.", "structure": {"cell": {"a": 25.46, "b": 8.203, "c": 14.877, "beta": 118.49}, "sites": [["Ba", "4e", 0, 0.1757, 0.25], ["Ba", "8f", 0.0093, 0.2872, 0.5755], ["Ba", "8f", 0.1735, 0.0392, 0.233], ["Ba", "8f", 0.1823, 0.4706, 0.8735], ["Fe", "8f", 0.1361, 0.2346, 0.515], ["Fe", "8f", 0.1372, 0.0741, 0.9511], ["Fe", "8f", 0.14, 0.4521, 0.0877], ["S", "8f", 0.0702, 0.0299, 0.4998], ["S", "8f", 0.0758, 0.4455, 0.4247], ["S", "8f", 0.0853, 0.1583, 0.7892], ["S", "8f", 0.0874, 0.3577, 0.1649], ["S", "8f", 0.1933, 0.1394, 0.4468], ["S", "8f", 0.1942, 0.3233, 0.6796], ["S", "8f", 0.1987, 0.2611, 0.0678]], "relaxed_in": "r²SCAN+rVV10", "starting_structure": "a measured one from the Crystallography Open Database"}, "values": {"electron_mass_mₑ": 25, "electron_masses_by_direction_mₑ": {"at 6° from a": 17, "along b": 21, "at 6° from the normal to the ab plane": "over 50"}, "electron_density_of_states_mass_mₑ": 7.0, "effective_density_of_conduction_states_at_300_K_per_cm3": 4.6e+20, "distance_to_the_next_conduction_band_of_its_spin_eV": 0.02, "hole_mass_mₑ": "over 50", "hole_masses_by_direction_mₑ": {"along b": 46, "along a": "over 50", "normal to the ab plane": "over 50"}, "hole_density_of_states_mass_mₑ": 11, "effective_density_of_valence_states_at_300_K_per_cm3": 8.7e+20, "distance_to_the_next_valence_band_of_its_spin_eV": 0.01}, "ground_state": {"method": "r²SCAN+rVV10", "program": "dft", "energy_above_hull_meV_per_atom": 0, "magnetic_order": "antiferromagnetic"}, "notes_on_the_results": {"notes": ["Electrons: 17.0 mₑ at 6° from a, 20.8 along b and 90 at 6° from the normal to the ab plane, with a harmonic mean of 25.5. Their density-of-states mass, with all bands and valleys, is 6.96 mₑ. At the edge's own wavevector, the next band of its spin lies 0.05 eV higher. Among the states within 0.1 eV of the edge, that vertical distance falls to about 0.02 eV.", "Holes: 45.6 mₑ along b, 77 along a and 200 normal to the ab plane, with a harmonic mean of 75. Their density-of-states mass, with all bands and valleys, is 10.7 mₑ. At the edge's own wavevector, the next band of its spin lies 0.03 eV lower. Among the states within 0.1 eV of the edge, that vertical distance falls to about 0.01 eV.", "The gap of these bands, 1.13 eV, is well under HSE06's, 2.50, but HSE06 can overstate the gaps of such compounds, so either may be the nearer.", "The magnetic cell is twice as large as the crystal's primitive cell. That folds the bands, so the next band can be the same one, brought from another wavevector.", "The interpolation failed our checks on a uniform k-mesh of 27 points, so these masses are from one of 72, with any finer points near the band edges."]}, "run_times": {"this_property": ["r²SCAN+rVV10 single point with band energies, 24 runs (108 atoms, 18 k-points, spin-polarised): from 2.0 min (bands at 1 k-point) to 19 min (bands at 80 k-points) on 16 vCPUs (AMD EPYC), summing to 4.5 h.", "BoltzTraP2, band interpolation and Boltzmann transport, 2 runs (108 atoms, 82 bands): 6 s (56 irreducible k-points) and 9 s (341 irreducible k-points) on 4 vCPUs.", "Together these used 72 vCPU-hours."]}}